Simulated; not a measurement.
{"material": "amorphous Si₆₁Ca₂₀Al₁₀Na₉ oxide", "family": "silicate glasses and oxynitrides", "design": {"base": "Si", "second": "Na", "second_percent": 9, "third": "Ca", "third_percent": 20, "fourth": "Al", "fourth_percent": 10, "nitrogen": 0}, "nominal_atomic_percent": {"Al": 3.82, "Ca": 7.65, "Na": 3.44, "O": 61.76, "Si": 23.33}, "method": "One cell of this glass, which learned potentials quenched from the melt and DFT then relaxed. One cell's values scatter about the glass's. Springs kept the hot anions from pairing. So fast a quench leaves more disorder than a real glass has, and the composition may really crystallise or unmix. VASP then calculated the cells in r²SCAN+rVV10 at one k-point, without spin. A cell counts as relaxed if no force is over 0.15 eV/Å. A learned potential proposes how the ions follow a strain or a field, and directions in which it slides are pinned. That can leave one cell's modulus a fifth too high. The moduli are Voigt's averages, an upper bound. Neighbours are counted within 1.32 times the cation's usual distance to its three nearest anions, and their means are over the cations. The mean bond length averages each kind of bond's median. The formation energy is from the elements' crystals and molecules, whose runs had their own cutoff and k-meshes, with no correction. The electrons' responses are plain r²SCAN's. The spectrum is of independent electrons on a finer mesh, with the empty bands raised by HSE06's shift. Tauc's line is fitted where α is 30,000 to 200,000 per cm, and no gap is given where it ends well below the cells' lowest transitions. The index is at 633 nm, from ε∞ in a finite field, with that spectrum's dispersion.", "check_against_measurements": {"summary": "Against measurements on dense films and bulk glasses of oxides and oxynitrides, this method's mean error, and its root-mean-square error in a change, were: density 1% low and 5% (45 cases); Young's modulus 18% low and 21% (29 cases); index 1% high and 3% (34 cases); dielectric constant κ 3% low and 37% (76 cases); Tauc gap 13% low and 23% (31 cases, and 1 with no value). Over amorphous materials of all sorts, they were 1% high and 2% for 50 bond lengths, and 1% high and 13% for 53 coordination numbers. No formation energy or thermal conductivity was compared.", "properties": {"density": {"bar": "met", "least_change_taken_as_resolved": "12%"}, "Young's modulus": {"bar": "missed, with an error in a change of 21% (23% among films), against a bar of 11% and 64% for predicting no change", "least_change_taken_as_resolved": "26%"}, "refractive index": {"bar": "missed, with an error in a change of 4.1% among films, against a bar of 3.5% and 19% for predicting no change", "least_change_taken_as_resolved": "7%"}, "dielectric constant κ": {"bar": "missed, with an error in a change of 37% (45% among films), against a bar of 15% and 90% for predicting no change", "least_change_taken_as_resolved": "57%"}, "Tauc gap": {"bar": "missed, with an error in a change of 23%, against a bar of 9% and 39% for predicting no change", "least_change_taken_as_resolved": "26%"}, "mean bond length": {"bar": "missed, with an error in a change of 2.7% among films, against a bar of 2% and 22% for predicting no change", "least_change_taken_as_resolved": "4%"}, "mean coordination number": {"bar": "missed, with an error in a change of 13% (15% among films), against a bar of 10% and 69% for predicting no change", "least_change_taken_as_resolved": "17%"}}}, "atoms_in_the_cell": {"Al": 3, "Ca": 8, "Na": 3, "O": 62, "Si": 24}, "density_g_per_cm3": 2.534, "youngs_modulus_gpa": 66.159, "mean_coordination": 4.5, "mean_bond_length_angstrom": 1.915, "formation_energy_ev_per_atom": -3.048, "bulk_modulus_gpa": 41.005, "shear_modulus_gpa": 26.87, "failures": [], "structure_from_the_learned_potential": {"cubic_cell_side_angstrom": 11.243, "positions_angstrom": {"Al": [[1.287, 8.843, 5.667], [8.176, 5.043, 2.359], [10.165, 9.493, 2.537]], "Ca": [[3.071, 8.305, 11.128], [1.477, 0.866, 10.156], [4.311, 9.226, 8.211], [1.802, 0.718, 3.599], [7.152, 10.523, 6.852], [9.953, 9.364, 10.612], [9.101, 1.771, 8.872], [8.643, 5.436, 10.226]], "Na": [[1.062, 3.786, 1.987], [4.691, 10.622, 2.688], [3.856, 1.445, 6.413]], "O": [[5.486, 2.552, 9.49], [2.389, 9.443, 4.432], [4.104, 7.179, 9.243], [1.995, 8.615, 7.294], [0.056, 10.829, 2.502], [4.234, 0.403, 8.355], [7.013, 4.431, 5.821], [7.426, 2.293, 7.531], [2.215, 2.294, 5.323], [9.987, 1.814, 2.107], [6.178, 1.907, 5.32], [1.186, 1.554, 1.221], [3.776, 1.142, 10.892], [6.847, 2.925, 2.965], [9.633, 4.003, 8.746], [9.691, 8.59, 3.902], [0.309, 2.285, 8.885], [5.38, 2.7, 0.871], [8.992, 6.352, 1.535], [6.975, 5.642, 3.441], [7.638, 9.387, 10.556], [6.267, 10.44, 1.222], [5.129, 9.52, 6.139], [9.285, 0.006, 7.501], [8.728, 1.928, 4.466], [4.773, 8.5, 3.751], [6.286, 0.273, 10.042], [5.821, 5.086, 8.834], [7.675, 4.108, 0.859], [3.019, 3.485, 0.714], [4.887, 9.368, 10.509], [8.806, 10.291, 1.786], [0.663, 7.302, 5.098], [2.07, 9.872, 9.648], [3.653, 1.345, 2.403], [6.753, 8.781, 8.201], [4.717, 5.507, 11.167], [2.164, 5.756, 11.042], [0.271, 3.76, 6.671], [10.892, 5.966, 11.217], [6.696, 6.964, 10.221], [7.651, 1.377, 1.014], [1.408, 4.758, 4.478], [10.609, 0.234, 11.137], [0.037, 2.576, 4.211], [0.978, 7.595, 9.652], [9.02, 7.562, 9.432], [3.44, 4.075, 9.354], [5.827, 6.854, 5.529], [7.234, 8.948, 4.813], [6.971, 0.325, 3.368], [4.965, 3.364, 7.085], [10.732, 8.323, 1.292], [10.977, 9.518, 8.438], [0.759, 5.021, 8.921], [8.438, 6.652, 5.352], [2.636, 6.91, 3.468], [3.052, 9.085, 1.912], [0.166, 10.179, 5.945], [9.178, 8.927, 6.483], [9.455, 4.148, 3.14], [0.298, 6.135, 2.59]], "Si": [[1.046, 3.361, 5.3], [3.168, 8.457, 3.359], [4.895, 3.775, 8.651], [0.856, 6.053, 10.111], [11.168, 3.731, 8.289], [9.831, 2.65, 3.493], [5.674, 8.434, 5.107], [1.241, 8.911, 8.68], [7.034, 5.852, 5.024], [6.89, 2.785, 1.336], [6.203, 10.118, 10.876], [6.511, 3.054, 6.511], [8.7, 8.226, 5.091], [7.535, 11.219, 1.86], [7.168, 1.789, 4.055], [3.363, 4.661, 10.892], [3.889, 2.083, 1.032], [10.54, 6.717, 1.444], [4.9, 1.047, 9.636], [7.54, 8.152, 9.424], [11.033, 0.775, 1.365], [5.276, 6.297, 9.811], [10.235, 10.058, 7.038], [1.208, 6.297, 3.986]]}}, "structure_relaxed_by_dft": {"cubic_cell_side_angstrom": 11.187, "positions_angstrom": {"Al": [[1.242, 8.826, 5.642], [8.091, 5.06, 2.373], [10.13, 9.441, 2.545]], "Ca": [[3.055, 8.317, 11.098], [1.45, 0.869, 10.095], [4.254, 9.161, 8.141], [1.811, 0.674, 3.569], [6.88, 10.804, 7.045], [9.889, 9.312, 10.598], [9.071, 1.717, 8.894], [8.595, 5.404, 10.174]], "Na": [[1.097, 3.763, 1.988], [4.743, 10.571, 2.741], [3.883, 1.318, 6.28]], "O": [[5.45, 2.591, 9.436], [2.372, 9.416, 4.425], [4.023, 7.16, 9.217], [1.956, 8.583, 7.261], [0.037, 10.806, 2.491], [4.435, 0.375, 8.215], [6.957, 4.375, 5.812], [7.336, 2.181, 7.514], [2.214, 2.239, 5.307], [9.944, 1.867, 2.068], [6.161, 1.818, 5.301], [1.199, 1.546, 1.186], [3.776, 1.109, 10.771], [6.803, 2.869, 2.965], [9.533, 3.958, 8.689], [9.658, 8.545, 3.907], [0.287, 2.283, 8.847], [5.37, 2.642, 0.847], [8.93, 6.361, 1.567], [6.851, 5.604, 3.441], [7.608, 9.322, 10.479], [6.237, 10.38, 1.198], [5.088, 9.567, 6.097], [9.134, 11.148, 7.475], [8.72, 1.903, 4.455], [4.782, 8.469, 3.763], [6.339, 0.307, 9.988], [5.714, 5.096, 8.672], [7.633, 4.104, 0.874], [3.011, 3.433, 0.683], [4.853, 9.369, 10.408], [8.788, 10.197, 1.722], [0.662, 7.27, 5.08], [2.105, 9.856, 9.589], [3.651, 1.285, 2.367], [6.708, 8.787, 8.126], [4.707, 5.433, 11.063], [2.139, 5.711, 10.99], [0.254, 3.735, 6.624], [10.816, 5.933, 11.181], [6.654, 6.922, 10.105], [7.649, 1.363, 1.0], [1.469, 4.732, 4.478], [10.529, 0.269, 11.056], [0.067, 2.596, 4.152], [0.955, 7.595, 9.645], [8.993, 7.515, 9.358], [3.357, 4.041, 9.262], [5.797, 6.848, 5.577], [7.241, 8.909, 4.848], [6.987, 0.275, 3.342], [4.893, 3.282, 7.007], [10.736, 8.278, 1.314], [10.922, 9.552, 8.452], [0.698, 5.026, 8.867], [8.394, 6.571, 5.314], [2.644, 6.89, 3.446], [3.077, 9.094, 1.925], [0.142, 10.179, 5.942], [9.261, 8.724, 6.52], [9.357, 4.166, 3.17], [0.31, 6.064, 2.592]], "Si": [[1.068, 3.335, 5.273], [3.182, 8.436, 3.363], [4.812, 3.763, 8.55], [0.829, 6.041, 10.07], [11.077, 3.722, 8.232], [9.79, 2.674, 3.475], [5.684, 8.436, 5.131], [1.224, 8.901, 8.656], [6.963, 5.815, 5.026], [6.869, 2.76, 1.334], [6.189, 10.073, 10.794], [6.458, 2.991, 6.481], [8.687, 8.157, 5.116], [7.525, 11.138, 1.823], [7.166, 1.731, 4.04], [3.331, 4.614, 10.809], [3.877, 2.03, 0.995], [10.491, 6.677, 1.469], [4.943, 1.058, 9.557], [7.512, 8.114, 9.316], [10.97, 0.801, 1.342], [5.223, 6.269, 9.717], [10.143, 9.993, 7.028], [1.229, 6.263, 3.98]]}}, "run_times": ["melt and quench on the learned potential PET-MAD-S 1.6 (with VASP's single points, to correct its pressure), 6 runs (99 to 104 atoms): 6,769 to 11,620 s each on 4 vCPUs (AMD EPYC).", "r²SCAN+rVV10 relaxation in VASP, 6 runs (99 to 104 atoms): 581 to 1,749 s each on 16 vCPUs (AMD EPYC, Intel Xeon).", "r²SCAN response to a field in VASP, 4 runs (99 to 104 atoms): 875 to 2,484 s each on 16 vCPUs (AMD EPYC, Intel Xeon).", "r²SCAN+rVV10 force constants in VASP, 4 runs (99 to 104 atoms): 880 to 1,234 s each on 16 vCPUs (AMD EPYC, Intel Xeon).", "r²SCAN+rVV10 elastic constants in VASP, 6 runs (99 to 104 atoms): 1,283 to 2,035 s each on 16 vCPUs (AMD EPYC, Intel Xeon).", "HSE06 levels in VASP, 4 runs (99 to 104 atoms): 129 to 260 s each on 16 vCPUs (AMD EPYC, Intel Xeon).", "r²SCAN optical spectrum in VASP, 4 runs (99 to 104 atoms): 401 to 573 s each on 16 vCPUs (AMD EPYC, Intel Xeon)."]}